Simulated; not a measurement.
{"formula": "SrMgSi2P4", "space_group": "I-4", "property": "band gap", "method": {"name": "HSE06, without phonons or spin–orbit coupling, but for the values that name the coupling", "program": "dft", "known_error": "In our tests on 150 semiconductors to which it gave 1 to 4 eV, HSE06 missed the measured gap by 0.3 eV on average, and was up to about 1 eV too narrow in ionic ones."}, "values": {"band_gap_eV": 1.8, "gap_type": "direct", "valence_top_at": "Γ", "conduction_bottom_at": "Γ", "least_direct_gap_eV": 1.8, "band_gap_with_spin_orbit_eV": 1.8}, "structure": {"cell": {"a": 6.425, "c": 8.398}, "sites": [["Sr", "2a", 0, 0, 0], ["Mg", "2c", 0, 0.5, 0.25], ["Si", "2b", 0, 0, 0.5], ["Si", "2d", 0, 0.5, 0.75], ["P", "8g", 0.1786, 0.229, 0.6436]], "relaxed_in": "r²SCAN", "starting_structure": "a calculated one from the Open Quantum Materials Database"}, "ground_state": {"method": "r²SCAN", "program": "dft", "energy_above_hull_meV_per_atom": 85, "band_gap_eV": 1.52, "magnetic_order": "none"}, "notes_on_the_results": {"notes": ["Spin–orbit coupling doesn't change the gap in r²SCAN on this structure, and so is taken not to change HSE06's."]}, "run_times": {"this_property": ["HSE06 single point with band energies (8 atoms, 4×4×4 k-mesh, bands at 3 k-points): 12 s on 16 vCPUs (AMD EPYC).", "r²SCAN+SOC single point with band energies (8 atoms, 4×4×4 k-mesh, with a search for the band edges over many further k-points): 11 s on 16 vCPUs (AMD EPYC).", "Together these used 6.1 vCPU-minutes.", "Of these, the runs added for a study of the band edges with spin–orbit coupling (methods run: r²SCAN+SOC) used 2.9 vCPU-minutes.", "A calculation may also rest on runs that weren't added for it."]}}